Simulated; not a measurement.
{"formula": "Sr3Se2I2", "space_group": "C2/m", "property": "orbital make-up of the electronic states", "method": {"name": "r²SCAN+rVV10, with Löwdin's projections of the states", "program": "our DFT code", "known_error": "In our tests on 61 crystals, our DFT code and VASP agreed within 0.05 eV on a centre and 1 point on a share nine times in ten, but another choice of orbitals often changes a share by 10 to 60% of itself, and typically moves a centre by 0.1 eV, or by 0.3 for an early metal's d and 0.7 for a metal's p."}, "notes": ["Our DFT code projects the states on free atoms' orbitals, made orthogonal by Löwdin's method, and our own script averages over energy, so counts and shares are approximate.", "A shell's centre is the mean energy of the middle 80% of its filled states, over all its element's atoms, and its marks are the means around their 10% and 90% points. Its count includes its share of the bonds, so a formally empty shell has one too.", "Energies are from the valence-band top, and states are counted down to −17 eV. A shell may have gaps between its marks, so its centre is a mean and needn't be a level. Weight in a distant band can pull a mark far out, and the centre too.", "The shares of the highest filled and the lowest empty state are means over any states that are degenerate with them. Those within 0.3 eV can differ, since a flatter band nearby can outweigh that state.", "The rest of the states lies in shells that aren't named, such as most elements' outer s, or in no orbital, as between the atoms. Most metals' empty p shells aren't projected on, so their neighbours' counts and shares take in part of that weight.", "The empty d shell of Sr is projected on for the shares, and not for the counts.", "The d shell of Sr is wide enough to take in part of the neighbours' states, so its weight in the filled states can be too high.", "These states are calculated without spin–orbit coupling, which would split I 5p and Se 4p.", "The remaining notes are on the crystal's structure and ground state.", "The gap in r²SCAN+rVV10 is typically 20 to 30% too narrow, by our tests.", "With spin–orbit coupling a gap in r²SCAN+rVV10 is usually too narrow, so it needn't be nearer the real one than the gap without."], "values": {"filled_shells": {"Se 4p": {"electrons_per_atom": 5.5, "centre_eV": -0.76, "lower_mark_eV": -1.7, "upper_mark_eV": -0.3}, "I 5p": {"electrons_per_atom": 5.7, "centre_eV": -1.92, "lower_mark_eV": -2.6, "upper_mark_eV": -1.1}}, "shares_within_0.3_eV_of_the_valence_band_top_percent": {"Se 4p": 80, "Sr 4d": 10, "I 5p": 8, "the rest": 2}, "shares_within_0.3_eV_of_the_conduction_band_bottom_percent": {"Sr 4d": 92, "I 5p": 2, "Se 4p": 1, "the rest": 5}, "shares_of_the_highest_filled_state_percent": {"Se 4p": 81, "I 5p": 12, "Sr 4d": 6, "the rest": 2}, "shares_of_the_lowest_empty_state_percent": {"Sr 4d": 93, "I 5p": 1, "the rest": 5}}, "structure": {"cell": {"a": 14.841, "b": 4.422, "c": 8.124, "beta": 98.16}, "sites": [["Sr", "2a", 0, 0, 0], ["Sr", "4i", 0.2373, 0, 0.7697], ["Se", "4i", 0.3713, 0, 0.0935], ["I", "4i", 0.1249, 0, 0.3813]], "relaxed_in": "r²SCAN+rVV10", "starting_structure": "a calculated one from the Alexandria database"}, "ground_state": {"method": "r²SCAN+rVV10", "program": "our DFT code", "energy_above_hull_meV_per_atom": 61, "magnetic_order": "none"}, "run_times": {"this_property": ["Our DFT code, r²SCAN+rVV10 single point with density of states, 2 runs (7 atoms, 108 k-points, 1,183-point k-mesh for the density of states): 65 to 74 s each on 16 vCPUs (Intel Xeon).", "Of these, the runs added for the analysis of the shells (methods run: r²SCAN+rVV10) used 17 vCPU-minutes.", "Of these, the runs added for the analysis of the band edges (methods run: r²SCAN+rVV10) used 20 vCPU-minutes.", "A calculation may also rest on runs that weren't added for it."]}}